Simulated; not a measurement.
{"formula": "CrPd12Cu6", "space_group": "R-3", "property": "magnetic ground state among collinear orders", "method": {"name": "r²SCAN", "program": "dft", "known_error": "On metals of V to Ni other than oxides and halides in our tests, it told rightly whether a magnet has a net moment or is an antiferromagnet in 82 of 96, made strong magnets' net moments 14% too large on average, and gave moments to 13 of 22 that have no magnetic order. Its competing phases and elements may have used any of our builds. Put on one zero, their energies agreed within 0.13 meV per atom in nine of ten, but about one magnetic run in fifty ended in another state."}, "notes": ["The moments are spins alone, and a site's is that within a sphere whose radius is about 0.4 of its atom's shortest bond.", "r²SCAN puts the magnetic metals Cr, Fe and Co too low in energy beside many of their compounds, so one that has been made can seem unstable, most of all where that element is among its competing phases.", "Plain r²SCAN's moments in the antiferromagnetic metals that we tested were about right where the measured ones are large, but 1 to 2 μB too high where those are about 2 μB or less. Plain r²SCAN also gives moments, small or large, to many metals that have no magnetic order."], "caution": "Some of these results are doubtful; see the notes after them.", "structure": {"cell": {"a": 11.75, "c": 6.627}, "sites": [["Cr", "3a", 0, 0, 0], ["Pd", "18f", 0.0144, 0.1414, 0.6656], ["Pd", "18f", 0.0671, 0.5609, 0.6709], ["Cu", "18f", 0.0346, 0.2808, 0.3292]], "relaxed_in": "r²SCAN", "starting_structure": "a calculated one from the Alexandria database"}, "values": {"magnetic_order": "antiferromagnetic", "kind_of_order_is_decided_in_this_method": true, "net_moment_μB_per_formula_unit": 0.0, "site_moments_μB": {"Cr": [3.28, -3.28]}, "list_of_orders": [{"order": "parallel spins", "energy_meV_per_magnetic_atom": 0}, {"order": "the ground state's order (spins opposed in all of the Cr–Cr pairs at 6.63 Å and all at 7.13 Å)", "energy_meV_per_magnetic_atom": 0.5}, {"order": "spins opposed in all of the Cr–Cr pairs at 6.63 Å and 1/3 at 7.13 Å", "energy_meV_per_magnetic_atom": 6.6}, {"order": "spins opposed in none of the Cr–Cr pairs at 6.63 Å and 2/3 at 7.13 Å", "energy_meV_per_magnetic_atom": 21}]}, "ground_state": {"method": "r²SCAN", "program": "dft", "energy_above_hull_meV_per_atom": 27}, "notes_on_the_results": {"notes": ["By their coarse meshes of k-points, the list's energies can be several meV off.", "Spins are opposed in all of the Cr–Cr pairs at 6.63 Å and in all at 7.13 Å. The spins form alternating (001) layers, 2.2 Å apart. With its spins parallel, the net moment is 2.64 μB per formula unit, which counts the spin outside the spheres too.", "This is the lowest state found from five collinear starts. The list's distances and energies, per Cr, are from rougher runs with fewer k-points, on the structure relaxed from parallel spins. With the full k-points, and relaxed only where that promised a gain, this state lies 4.9 meV per Cr below parallel spins. Relaxing this order promised next to no gain, so its structure is the one to which the parallel start relaxed. The list leaves out further states, from +27 up."]}}